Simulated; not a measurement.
{"formula": "Na2V3O5(PO4)2", "space_group": "Pccn", "property": "relaxed structure and formation energy", "method": {"name": "r²SCAN+U (U = 1 eV on V)", "program": "dft", "known_error": "On oxides and halides with a U in our tests, it missed measured formation enthalpies by 0.03 eV per atom and volumes by 1% on average. Its competing phases and elements may have used any of our builds. Put on one zero, their energies agreed within 0.13 meV per atom in nine of ten, but about one magnetic run in fifty ended in another state."}, "notes": ["A learned potential took the relaxation's first steps, and DFT finished it. No distortion of lower symmetry was looked for, except any that an order of spins or orbitals brings, so the crystal may be unstable against one.", "The hull is built from a list of measured and predicted phases of these elements, in the same method. Most of those were relaxed by a learned potential and then loosely by DFT, which in a few left the potential's cell as it was.", "The energies of the metals with a U, and of O₂, F₂ and Cl₂, each have a shift that is fitted to measured formation enthalpies.", "A label such as V1 counts that element's sites, in the structure's order.", "The formation energy is relative to bcc Na, V's fitted energy, black P (measured enthalpies usually start from red P or else from white P, which lies higher) and O₂'s fitted energy.", "Our list of phases has no other structure of this formula, so none was compared.", "In our tests on six oxides and oxyhalides of Ti or V with one d electron, the gap in r²SCAN with a U was 0.1 to 0.7 eV too narrow in three, but about 0.8 too wide in the three whose measured gaps are only 0.1 to 0.2 eV.", "r²SCAN+U can choose the wrong magnetic order, or give one to a crystal that really has none.", "A U can give moments to a compound with one d electron that really has none, as it does the metal SrVO₃, and VO₂, whose ions really pair."], "caution": "Some of these results are doubtful; see the notes after them.", "values": {"formation_energy_eV_per_atom": -2.469, "energy_above_hull_meV_per_atom": 0, "band_gap_eV": 1.25, "gap_is_direct": true, "least_direct_gap_eV": 1.25, "density_g_per_cm3": 3.06, "volume_Å3_per_atom": 12.74, "magnetic_order": "ferromagnetic", "kind_of_order_is_decided_in_this_method": false, "net_moment_μB_per_formula_unit": 1.0, "dimensions_of_bonding": 3, "is_polar": false, "nearest_neighbours_Å": {"P–O": 1.53, "V–O": 1.6, "Na–O": 2.31}, "neighbours": {"Na": "7 O at 2.31 to 2.89 Å [1 more O at 3.38 Å]", "V1": "5 O (1 at 1.60, 2 at 1.92 and 2 at 1.99 Å) [VO₅ square pyramid; 1 more O at 2.54 Å]", "V2": "5 O (2 at 1.60 to 1.70 and 3 at 1.93 to 1.96 Å, the nearest two 109° apart) [VO₅ square pyramid]", "P": "4 O (1 at 1.53, 2 at 1.54 and 1 at 1.55 Å)", "O1": "1 V at 1.60 Å", "O2": "1 P at 1.54 Å, 1 V at 1.93 Å (P–O–V 126°) and 1 Na at 2.89 Å", "O3, O4 and O6": "1 P at 1.53 to 1.55 Å, 1 V at 1.93 to 1.99 Å (P–O–V 127 to 136°) and 1 Na at 2.35 to 2.47 Å", "O5": "2 V at 1.70 and 1.92 Å (143° apart) and 1 Na at 2.62 Å", "O7": "1 V at 1.60 Å and 2 Na at 2.31 and 2.54 Å"}, "shortest_distances_of_other_pairs_Å": {"Na–V": 3.17, "Na–P": 3.22, "V–V": 3.45}, "lowest_mixture_of_other_formulas": [{"formula": "NaVO(PO4)", "space_group": "P2_1/c", "share_of_atoms": 0.4, "formation_energy_eV_per_atom": -2.557, "structure_is_from": "the Materials Project"}, {"formula": "VO(PO4)", "space_group": "P4/n", "share_of_atoms": 0.233, "formation_energy_eV_per_atom": -2.397, "structure_is_from": "the Materials Project"}, {"formula": "NaV3O8", "space_group": "P2_1/m", "share_of_atoms": 0.2, "formation_energy_eV_per_atom": -2.35, "structure_is_from": "the Materials Project"}, {"formula": "Na2VO2(PO4)", "space_group": "P2_1/c", "share_of_atoms": 0.167, "formation_energy_eV_per_atom": -2.447, "structure_is_from": "the Materials Project"}], "energy_above_that_mixture_meV_per_atom": -9}, "structure": {"cell": {"a": 10.24, "b": 12.001, "c": 8.292}, "sites": [["Na", "8e", 0.2194, 0.5371, 0.1042], ["V", "4c", 0.25, 0.25, 0.0616], ["V", "8e", 0.0207, 0.6344, 0.7572], ["P", "8e", 0.0117, 0.6196, 0.3702], ["O", "4c", 0.25, 0.25, 0.3681], ["O", "8e", 0.059, 0.7079, 0.2491], ["O", "8e", 0.0603, 0.5074, 0.3032], ["O", "8e", 0.0781, 0.6391, 0.5352], ["O", "8e", 0.102, 0.1565, 0.6075], ["O", "8e", 0.1372, 0.1193, 0.1112], ["O", "8e", 0.1461, 0.5878, 0.8511]], "relaxed_in": "r²SCAN+U (U = 1 eV on V)", "before_relaxation": {"source": "a calculated one from the Materials Project", "space_group": "Pccn", "cell": {"a": 10.535, "b": 12.223, "c": 8.395}, "sites": [["Na", "8e", 0.2192, 0.5365, 0.1034], ["V", "4c", 0.25, 0.25, 0.0677], ["V", "8e", 0.0197, 0.6341, 0.7552], ["P", "8e", 0.0089, 0.6205, 0.3687], ["O", "4c", 0.25, 0.25, 0.3707], ["O", "8e", 0.0563, 0.7089, 0.2502], ["O", "8e", 0.0574, 0.5101, 0.3008], ["O", "8e", 0.0743, 0.6387, 0.5336], ["O", "8e", 0.1035, 0.1536, 0.6114], ["O", "8e", 0.137, 0.12, 0.1135], ["O", "8e", 0.1453, 0.589, 0.8508]]}}, "notes_on_the_results": {"notes": ["The lowest orders that were compared lie within 1 meV per magnetic atom of each other, so in this method the crystal would order only below about 10 K, if at all, unless other pairs of spins couple more strongly.", "Through its 7 O, Na shares edges with 3 V and 1 P, and corners with 2 Na, 2 V and 2 P. Through its 5 O, V1 shares edges with 2 Na, and corners with 2 V (V–O–V 143°) and 2 P. Through its 5 O, V2 shares edges with 2 Na, and corners with 2 Na, 1 V (V–O–V 143°) and 3 P. Through its 4 O, P shares an edge with 1 Na, and corners with 2 Na and 4 V.", "The relaxed crystal is itself among the listed phases, one from the Materials Project, and the Materials Project or the COD lists a sample in its space group.", "The magnetic order is undecided, since the lowest states are too close to rank with confidence.", "The gap depends on the order: in r²SCAN+U and on the same k-points, another state, with opposed spins and no net moment, has a gap that is 0.08 eV wider.", "Occupations of the d shells' natural orbitals, out of 1 for each spin, with U = 1 eV on V: V1, majority 0.89, 0.37, 0.31, 0.29, 0.25 and minority 0.32, 0.25, 0.24 × 2, 0.09; V2, majority 0.38, 0.35, 0.34, 0.31, 0.28 and minority 0.37, 0.34, 0.31, 0.29, 0.20.", "The electrons with a U may settle in several states, and this is the lowest that a search found in this cell.", "The band gap is direct, at Γ. Both edges of the gap belong to the majority spin. The valence bands are as high at the zone-boundary point k = (0.5, 0.5, 0), to within 0.01 eV. Here k is in the reciprocal axes of the conventional cell."]}, "run_times": {"relaxation_and_ground_state": ["The learned potential PET-OMat, first guess at the structure, which DFT may not use (80 atoms): 14 s on 4 vCPUs (AMD EPYC).", "r²SCAN+U single point, 20 runs: from 7 s (80 atoms, 12 k-points, light settings) to 6.0 min (160 atoms, 24 k-points, spin-polarised) on 16 vCPUs, summing to 22 min.", "r²SCAN+U search for the lowest filling of the orbitals, 2 runs (80 atoms, 4 k-points, spin-polarised, light settings): 22 to 33 s each on 16 vCPUs.", "r²SCAN+U relaxation, 3 runs (80 atoms): from 25 s (12 k-points, 10 steps) to 76 s (12 k-points, spin-polarised, 8 steps) on 16 vCPUs (AMD EPYC), summing to 2.1 min.", "r²SCAN+U single point with band energies, 2 runs (80 atoms, 48 k-points, spin-polarised): 56 s (bands at 22 k-points) and 99 s (bands at 49 k-points) on 16 vCPUs (AMD EPYC).", "Together these used 7.4 vCPU-hours."]}}